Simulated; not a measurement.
{"material": "amorphous Al₅₇Si₄₃ oxynitride with 49% N", "nominal_atomic_percent": {"Al": 23.97, "N": 28.39, "O": 29.55, "Si": 18.09}, "how_its_cells_were_made": "The learned potential PET-MAD-S 1.6 cooled 6 melts of about 101 atoms (starting temperature 4000 to 4400 K) at 87 to 97 K/ps, with its pressure corrected to DFT's, to 45% of their starting temperature, and then to 300 K in a few ps. VASP, in r²SCAN+rVV10 without spin, then relaxed each glass's atoms and volume at 0 K. Springs kept the hot anions from pairing. So fast a quench leaves more disorder than a real glass has, and the composition may really crystallise or unmix.", "cell": "Number 1 of 6. One cell's values scatter about the glass's.", "atoms_in_the_cell": {"Al": 24, "N": 28, "O": 30, "Si": 18}, "structure": {"method": "A learned potential's quench, last relaxed in r²SCAN+rVV10 by our DFT code.", "cubic_cell_side_angstrom": 10.301, "positions_angstrom": {"Al": [[9.89, 9.77, 2.82], [1.66, 10.07, 5.64], [4.29, 5.63, 1.25], [3.42, 2.15, 4.59], [0.13, 6.75, 2.4], [7.12, 0.88, 1.65], [9.36, 4.8, 0.03], [2.71, 5.03, 3.5], [7.84, 1.9, 3.94], [5.9, 8.14, 1.34], [10.16, 6.69, 7.99], [4.89, 2.7, 1.88], [5.88, 2.38, 9.17], [1.89, 5.64, 0.21], [2.77, 8.47, 8.47], [5.37, 6.39, 7.06], [10.05, 4.35, 4.99], [8.21, 6.22, 4.65], [0.66, 2.26, 3.8], [5.33, 9.35, 8.27], [0.47, 3.7, 7.76], [4.62, 3.79, 6.14], [7.0, 9.23, 4.12], [0.39, 0.23, 8.13]], "N": [[3.13, 8.99, 4.95], [5.42, 7.03, 5.33], [7.48, 1.63, 5.71], [1.97, 7.34, 2.64], [0.7, 0.92, 2.6], [8.88, 1.09, 8.21], [8.08, 0.15, 3.12], [5.46, 4.3, 1.28], [1.86, 4.16, 9.17], [7.08, 8.96, 8.8], [9.94, 3.01, 10.05], [5.83, 9.75, 5.45], [9.83, 8.35, 1.7], [9.88, 0.04, 6.18], [4.36, 8.06, 7.36], [3.97, 9.6, 9.41], [1.79, 7.7, 10.22], [4.66, 1.99, 5.85], [9.32, 7.36, 9.44], [3.06, 9.88, 1.58], [7.44, 1.34, 10.21], [6.66, 2.48, 2.63], [0.58, 8.84, 4.44], [7.01, 6.31, 8.06], [3.66, 5.17, 7.11], [6.95, 5.42, 3.52], [7.46, 3.46, 8.58], [6.04, 0.84, 7.97]], "O": [[0.21, 9.82, 9.72], [3.72, 5.7, 9.8], [9.85, 2.83, 6.48], [4.24, 7.53, 1.15], [3.69, 3.94, 4.58], [8.26, 8.12, 4.77], [9.69, 5.03, 8.45], [2.69, 4.9, 1.66], [5.8, 9.91, 1.26], [8.17, 4.51, 1.23], [9.32, 2.87, 4.03], [4.78, 1.66, 0.41], [6.1, 4.61, 6.52], [9.73, 7.52, 6.59], [1.69, 6.89, 7.69], [4.52, 3.3, 8.6], [3.44, 1.92, 2.77], [8.53, 5.05, 6.01], [1.24, 3.94, 3.87], [2.27, 6.4, 4.97], [2.16, 1.92, 0.57], [1.83, 1.47, 5.02], [4.3, 5.98, 3.1], [1.2, 1.88, 8.31], [6.88, 7.14, 0.4], [1.01, 4.76, 6.39], [1.78, 9.62, 7.42], [0.29, 5.62, 0.99], [9.79, 5.92, 3.9], [6.16, 7.98, 3.07]], "Si": [[5.66, 6.47, 3.79], [1.26, 2.63, 9.78], [2.2, 0.99, 1.92], [7.47, 0.26, 8.8], [3.5, 4.51, 8.71], [2.22, 5.86, 6.53], [4.33, 0.06, 0.48], [9.63, 8.73, 5.58], [8.54, 2.39, 9.37], [8.94, 1.45, 6.51], [0.05, 8.36, 0.09], [2.05, 7.94, 4.21], [7.6, 7.4, 9.25], [5.96, 1.01, 6.21], [7.49, 4.78, 7.43], [6.9, 4.28, 2.17], [4.61, 8.53, 5.69], [2.7, 8.19, 1.33]]}}, "density": {"method": "The volume that VASP's r²SCAN+rVV10 gave after the learned potential's quench.", "known_error": "It was 4% from the measured density (root mean square) in 45 oxide glasses and dense films.", "g_per_cm3": 3.08}, "thermal_conductivity": {"method": "Calculated by the harmonic theory of Allen and Feldman, in r²SCAN+rVV10 without spin, by our plane-wave PAW DFT code. That relaxed the cell's atoms again at its volume, to 0.003 eV/Å, and found its force constants by perturbation theory, at 500 eV and Γ. They were interpolated to 4×4×4 wavevectors, with the long-ranged forces of the Born charges. A mode's diffusivity sums its couplings to the others by the heat flux, and we gave that sum's delta function a Gaussian's standard deviation of 1.6 meV, which is four spacings of the lower half of the modes. The modes have Bose–Einstein statistics, and the structure is frozen at every temperature. Anharmonicity, the long free paths of sound waves, any electrons' heat and a film's interfaces are left out.", "known_error": "It usually reads low, and it failed its check on films. For about 55 bulk oxide glasses at room temperature, it gave a median 0.8 of the measured value, and 0.65 to 1.1 for eight in ten. About a quarter of those were measured as diffusivities, which we multiplied by our own heat capacities. For 19 oxide and nitride films the median was 0.8 too, but that range was 0.5 to 1.6, and it predicted the changes between one laboratory's films no better than assuming none. In–Zn and In–Ga–Zn oxides read 0.45 to 0.75, and no oxide of Hf or Zr could be checked. Other temperatures are nearly unchecked, and the cold values can be much lower still, as Si₃N₄'s was at 100 K.", "cautions": ["Some of these results are doubtful; see the notes after them."], "at_300_k_w_per_m_k": 1.48, "along_x_y_and_z_at_300_k_w_per_m_k": [1.52, 1.49, 1.42], "by_temperature_w_per_m_k": {"100 K": 0.557, "150 K": 0.892, "200 K": 1.15, "250 K": 1.34, "300 K": 1.48, "400 K": 1.66, "500 K": 1.77, "600 K": 1.83}, "notes_on_the_results": {"cautions": ["In this cell, halving or doubling the Gaussian changes the value at 100 K by 17%."]}}, "dielectric_response": {"method": "Perturbation theory in r²SCAN+rVV10 by our DFT code, on a shifted 2×2×2 mesh, with the ions' part from the harmonic modes at Γ. One soft mode can dominate that part in a cell.", "known_error": "These weren't themselves checked against measurements. In 356 oxide cells both constants were a median 2% above those of a method in VASP, whose static constant erred by about 25% against measured oxides. That one was 1.6 to 1.8 times too high for five of nine films with much La or Zr, and only 0.4 to 0.6 of the four highest measured constants, those of Nb₂O₅, SrTa₂O₆, LaLuO₃ and a bismuth borate.", "electronic_dielectric_constant": 3.42, "static_dielectric_constant": 8.67, "mean_born_charges_e": {"Al": 2.83, "N": -2.31, "O": -2.0, "Si": 3.15}}, "run_times": ["r²SCAN+rVV10 relaxation, perturbation theory with a field and Allen–Feldman sums in our DFT code (100 atoms): 459 s on 16 vCPUs (AMD EPYC)."]}